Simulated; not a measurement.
{"formula": "Li6TeO6", "space_group": "R-3", "property": "large polarons", "method": {"name": "r²SCAN, by Fröhlich's model and Feynman's solution of it, from the band masses, the Born charges and the vibrations at Γ", "program": "dft", "known_error": "In our tests on six simple semiconductors and halides, the electrons' coupling lay within 20% of the value that follows from measurements in five (listed by Devreese, arXiv:cond-mat/0004497) and was half of it in CuCl (whose measured phonon we took from memory), and holes, edges of d or f bands and compounds of Pb, Bi or Po weren't tested."}, "notes": ["Spin–orbit coupling is left out. Where an edge is made of the levels of Te, other than s levels, it can change that carrier's mass severalfold, and the other values change with the mass.", "Masses are in electron masses, at the polar phonons' energy from each band edge, and α is the Fröhlich coupling. The model leaves out short-range forces, which can trap a carrier whatever its α.", "Here k is in the reciprocal vectors of the cell that is given.", "The remaining notes are on the crystal's structure and ground state.", "The gap in r²SCAN is typically 20 to 30% too narrow, by our tests."], "caution": "Some of these results are doubtful; see the notes after them.", "structure": {"cell": {"a": 7.889, "c": 6.96}, "sites": [["Li", "18f", 0.0272, 0.2685, 0.6731], ["Te", "3a", 0, 0, 0], ["O", "18f", 0.0642, 0.225, 0.1592]], "relaxed_in": "r²SCAN", "starting_structure": "a measured one from the Crystallography Open Database"}, "values": {"electron_frohlich_coupling": 2.69, "electron_polaron_binding_meV": 208, "electron_polaron_mass_m_e": 1.0, "hole_frohlich_coupling": 9.57, "hole_polaron_binding_meV": null, "hole_polaron_mass_m_e": null, "mean_longitudinal_polar_phonon_meV": 74}, "ground_state": {"method": "r²SCAN", "program": "dft", "energy_above_hull_meV_per_atom": 0, "magnetic_order": "none"}, "notes_on_the_results": {"notes": ["ε∞ is 2.90 and ε₀ is 10.7, and 1/ε∞ − 1/ε₀, as a mean over directions, is 0.251. The longitudinal polar modes that screen most lie between 35 and 95 meV.", "Electrons, at Γ: the conductivity mass is 0.60, and α uses ⟨√m⟩² = 0.60. Summed over the polar modes, α is 2.69, and with a mean phonon of 74 meV the length √(ħ/2mω) is 9.2 Å. The polaron is bound by 208 meV, and its mass is 1.0.", "Holes, at a point near k = (0.25, 0.62, 0): the conductivity mass is 5.3, and α uses ⟨√m⟩² = 7.6. Summed over the polar modes, α is 9.57, and with a mean phonon of 74 meV the length √(ħ/2mω) is 2.6 Å. The polaron is bound by 937 meV, and its mass is 1400. With the band's anisotropy, the coupling is taken to add to the polaron's mass as α = 11.89 would in a round band. By direction and band, the masses run from about 3.4 to 38 or more, so one mass stands for them only roughly. The polaron's binding and mass count as no value, since so strongly coupled a carrier may well trap itself and hop, which a large polaron's model doesn't describe.", "The remaining notes are on the crystal's structure and ground state.", "Learned potentials relaxed some other structures of this formula and put them higher, and DFT didn't calculate them, so one may still be lower."]}, "run_times": {"this_property": ["r²SCAN DFPT Γ-point phonons, permittivity and Born charges with their ground state (13 atoms, 100 k-points, further k-points of its own for the field's response): 14 s on 16 vCPUs (AMD EPYC).", "r²SCAN single point with band energies (13 atoms, 100 k-points, bands at 77 k-points): 10 s on 4 vCPUs (AMD EPYC).", "r²SCAN single point with band energies (13 atoms, 100 k-points, bands at 392 k-points): 10 s on 16 vCPUs (AMD EPYC).", "Together these used 7.1 vCPU-minutes."]}}